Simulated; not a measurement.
{"formula": "ScCd3", "space_group": "P6_3/mmc", "property": "relaxed structure and formation energy", "method": {"name": "r²SCAN", "program": "dft", "known_error": "On alloys and other crystals with few anions or none in our tests, it missed measured formation enthalpies by 0.05 eV per atom and volumes by 1.5% on average. Its competing phases and elements may have used one too. Put on one zero, their energies agreed within 0.13 meV per atom in nine of ten, but about one magnetic run in fifty ended in another state."}, "notes": ["A learned potential took the relaxation's first steps, and DFT finished it. No distortion of lower symmetry was looked for, except any that an order of spins or orbitals brings, so the crystal may be unstable against one.", "The hull is built from a list of measured and predicted phases of these elements, in the same method. Most of those were relaxed by a learned potential and then loosely by DFT, which in a few left the potential's cell as it was.", "In our tests the cohesive energies of 22 transition metals missed by 0.4 eV per atom on average, and a compound carries its elements' errors in proportion.", "The states at the Fermi level are averaged over about 0.1 eV.", "The formation energy is relative to hcp Sc (ferromagnetic in r²SCAN, unlike the real metal; the moments lower it by about 40 meV per atom) and hcp Cd."], "structure": {"cell": {"a": 6.337, "c": 4.852}, "sites": [["Sc", "2c", "1/3", "2/3", 0.25], ["Cd", "6h", 0.8337, 0.6674, 0.25]], "relaxed_in": "r²SCAN", "before_relaxation": {"source": "a measured one from the Crystallography Open Database", "space_group": "P6_3/mmc", "cell": {"a": 6.33, "c": 4.853}, "sites": [["Sc", "2c", "1/3", "2/3", 0.25], ["Cd", "6h", 0.833, 0.666, 0.25]]}}, "values": {"formation_energy_eV_per_atom": -0.244, "energy_above_hull_meV_per_atom": 0, "cohesive_energy_eV_per_atom": 2.05, "band_gap_eV": 0.0, "states_at_fermi_level_per_eV_per_atom": 0.56, "unenhanced_sommerfeld_coefficient_mJ_per_K2_per_mol_of_atoms": 1.33, "density_g_per_cm3": 7.52, "volume_Å3_per_atom": 21.09, "magnetic_order": "none", "dimensions_of_bonding": 3, "is_polar": false, "nearest_neighbours_Å": {"Cd–Cd": 3.04, "Sc–Cd": 3.04}, "neighbours": {"Sc": "12 Cd (6 at 3.04 and 6 at 3.17 Å) [anticuboctahedron]", "Cd": "8 Cd (4 at 3.04, 2 at 3.16 and 2 at 3.18 Å) and 4 Sc (2 at 3.04 and 2 at 3.17 Å) [anticuboctahedron]"}, "lowest_mixture_of_other_formulas": [{"formula": "ScCd2", "space_group": "P6/mmm", "share_of_atoms": 0.6, "formation_energy_eV_per_atom": -0.278, "structure_is_by_analogy": true}, {"formula": "ScCd7", "space_group": "Cmcm", "share_of_atoms": 0.4, "formation_energy_eV_per_atom": -0.13, "structure_is_from": "the Materials Project"}], "energy_above_that_mixture_meV_per_atom": -26}, "measured": ["Measured at an unlisted temperature: a = 6.330 Å and c = 4.853 Å (Transactions of the Metallurgical Society of AIME 230, 248, 1964; COD 1525206). The relaxed volume is 0.2% larger. In the measured cell, the relaxed fractional coordinates put every atom within 0.01 Å of its measured place.", "Measured: volume 21.05 Å³/atom (diffraction)."], "notes_on_the_results": {"notes": ["Another structure of this formula, one built by analogy with a form of LuCd₃, in space group Cmcm, lies 3 meV per atom above the crystal, which counts as a tie, and has nearly the same volume.", "The relaxed crystal is itself among the listed phases, one from the Materials Project, and the Materials Project or the COD lists a sample in its space group.", "No lower state came from starting with parallel or opposed spins."]}, "run_times": {"relaxation_and_ground_state": ["r²SCAN single point, 10 runs: from 9 s (8 atoms, 640 k-points) to 76 s (16 atoms, 144 k-points, spin-polarised, light settings) on 4 vCPUs, summing to 4.2 min.", "r²SCAN relaxation, 2 runs (8 atoms): 13 s (288 k-points, 6 steps) and 14 s (640 k-points, 4 steps) on 4 vCPUs.", "r²SCAN single point with band energies (8 atoms, 288 k-points, bands at 148 k-points): 17 s on 4 vCPUs (Intel Xeon 6975P-C).", "Together these used 20 vCPU-minutes."]}}